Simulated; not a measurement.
{"step": "MoBr4* + H* → MoBr3* + HBr*", "face": "Mo(110)", "about": "Part of a network of reactions for the thermal atomic layer deposition of Mo on itself. The slab was cut from the crystal at rev-vdW-DF2's lattice (a = 3.149 Å), and is 6.7 Å thick, with its lowest 50% of atoms held. In rev-vdW-DF2's tests of this slab with Cl, CO and an adatom, a finer k-mesh than the energies' moved an energy of adsorption by up to 0.03 eV (1.5%), a wider cell (where the site was the same) by 0.02 eV (0.8%), and more held layers by 0.02 eV (0.9%), where the percentages are of those energies' mean size. ", "method": "Plane-wave PAW DFT in our DFT code. rev-vdW-DF2 made the structures and vibrations, from starts that learned potentials proposed, and r²SCAN+rVV10, optB88-vdW and RPBE are single points on those structures. optB88-vdW is close kin to rev-vdW-DF2, so their agreement shows little, and RPBE has no dispersion, so it binds large fragments too weakly. A star marks what is adsorbed. Each fragment is alone in its cell on a clean face, where a film that grows is crowded and rough. Energies are electronic, with no zero-point energy unless they say so. The slab is Mo64, with its lowest 32 atoms held, in a cell of 1.12 nm² by 22.5 Å, with a dipole correction. Its k-mesh is 2×2 shifted for structures and 3×3 for energies, which are extrapolated from a Gaussian smearing of 0.2 eV. Each energy had a search for lower electronic states. rev-vdW-DF2's also tested for a magnet, and the other methods have spin only where it found one. Reactants and products are each at their lowest found, and apart, from runs that aren't among those timed here. For a metal complex that any cycle doses, a whole silane, H2, O2, O3 and N2O, that is only among the forms in which it lands from the gas.", "search": "The learned potential PET-MAD began 36 scans and 80 guesses with the bonds half made, and refined the lowest.", "known_errors": ["Against 9 binding energies of H, O and small molecules on Ru, Rh and Ir, derived from measurements, the mean absolute error was 0.33 eV (29% of the mean size) in rev-vdW-DF2, 0.49 (43%) in r²SCAN+rVV10, 0.33 (29%) in optB88-vdW and 0.29 (25%) in RPBE. In rev-vdW-DF2, all of them were too strong. RPBE's error is mostly that of NH₃ and two alkanes, which it binds too weakly or not at all. In rev-vdW-DF2, 7 differences between them of over 0.2 eV (0.61 on average) were 25% off, and 100% had the right sign. So rev-vdW-DF2 missed our pass mark (0.2 eV and 25%, with differences under 50% off and 85% right in sign). Trends between faces are barely tested. No measured case had a halogen, a precursor or a large ligand, or was on Mo or a compound.", "In all 26 whole reactions that were checked against tabulated enthalpies (of metal halides, carbonyls and RuO₄), all four methods put the way from the gaseous precursor to the film too far uphill, by a mean 1.6 to 1.9 eV a molecule (47% to 57% of the mean size). Their spread doesn't show this error, and how it's shared among the steps is unknown.", "A random 162 steps were searched again on PET-MAD alone, about three times as hard and from another seed. In rev-vdW-DF2 its top was over 0.1 eV lower (about 14% of a typical barrier) in 24, and that much higher in 11. Only 10 of the lower ones were converged saddles that lead to the products, and those were at most 0.5 eV lower.", "As a test of the program alone, VASP made r²SCAN+rVV10 single points on the same structures for 1099 steps of smaller fragments without spin. Its barriers differed from our DFT code's by a mean 0.004 eV (0.6% of their mean size), and by at most 0.03."], "outcome": "Its barrier is unknown, which doesn't show that the step is slow. The search with the potential found no path from these reactants to these products.", "notes": ["MoBr3* has no energy, as it relaxed to MoBr* + 2 Br*."], "run_times": ["a search for a fragment's poses with the learned potential PET-MAD (69 atoms): 486 s on 16 vCPUs (AMD EPYC).", "a search for a step's saddles with the learned potential PET-MAD (70 atoms): 975 s on 16 vCPUs (AMD EPYC)."]}